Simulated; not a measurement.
{"formula": "YSb2", "space_group": "Cmce", "property": "orbital make-up of the electronic states", "method": {"name": "r²SCAN+rVV10, with Löwdin's projections of the states", "program": "our DFT code", "known_error": "In our tests on 61 crystals, our DFT code and VASP agreed within 0.05 eV on a centre and 1 point on a share nine times in ten, but another choice of orbitals often changes a share by 10 to 60% of itself, and typically moves a centre by 0.1 eV, or by 0.3 for an early metal's d and 0.7 for a metal's p."}, "notes": ["Our DFT code projects the states on free atoms' orbitals, made orthogonal by Löwdin's method, and our own script averages over energy, so counts and shares are approximate.", "A shell's centre is the mean energy of the middle 80% of its filled states, over all its element's atoms, and its marks are the means around their 10% and 90% points. Its count includes its share of the bonds, so a formally empty shell has one too.", "Energies are from the Fermi level, and states are counted down to −17 eV. A shell may have gaps between its marks, so its centre is a mean and needn't be a level. Weight in a distant band can pull a mark far out, and the centre too.", "Densities of states are of both spins, and are converged to about 5%, except beside narrow peaks and in dips. Those at the Fermi level are averaged over about 0.1 eV, so beside a steep edge they take in its tail.", "The rest of the states lies in shells that aren't named, such as most elements' outer s, or in no orbital, as between the atoms. Most metals' empty p shells aren't projected on, so their neighbours' counts and shares take in part of that weight.", "The d shell of Y is wide enough to take in part of the neighbours' states, so its weight in the filled states and at the Fermi level can be too high.", "These states are calculated without spin–orbit coupling, which would split Sb 5p."], "structure": {"cell": {"a": 6.139, "b": 5.996, "c": 17.972}, "sites": [["Y", "8f", 0, 0.1453, 0.1105], ["Sb", "8e", 0.25, 0.3761, 0.25], ["Sb", "8f", 0, 0.1399, 0.4367]], "relaxed_in": "r²SCAN+rVV10", "starting_structure": "a calculated one from the Open Quantum Materials Database"}, "values": {"filled_shells": {"Y 4d": {"electrons_per_atom": 2.1, "centre_eV": -2.43, "lower_mark_eV": null, "upper_mark_eV": -0.6}, "Sb 5s": {"electrons_per_atom": 1.6, "centre_eV": -9.2, "lower_mark_eV": -11.2, "upper_mark_eV": -5.2}, "Sb 5p": {"electrons_per_atom": 3.5, "centre_eV": -2.61, "lower_mark_eV": -6.1, "upper_mark_eV": -0.7}}, "states_at_the_fermi_level_per_eV_per_atom": 0.24, "mean_states_per_eV_per_atom_in_ranges_from_the_fermi_level": {"−1.5 to 0 eV": 0.65, "−0.3 to 0 eV": 0.29, "0 to 0.3 eV": 0.21, "0 to 1.5 eV": 0.3}, "shares_at_the_fermi_level_percent": {"Sb 5p": 70, "Y 4d": 21, "Sb 5s": 6, "the rest": 3}, "states_at_the_fermi_level_per_eV_per_atom_of_its_element": {"Y 4d": 0.15, "Sb 5s": 0.023, "Sb 5p": 0.26}}, "ground_state": {"method": "r²SCAN+rVV10", "program": "our DFT code", "energy_above_hull_meV_per_atom": 46, "magnetic_order": "none"}, "notes_on_the_results": {"notes": ["Part of Y 4d lies far down, among the s bands, which pull its lower mark down to −8.2 eV, so that isn't given as a value.", "Within 1.5 eV of the Fermi level the density of states, per eV and atom and averaged over about 0.1 eV, is highest (1.02) at −1.05 eV. Within 1.5 eV of the Fermi level it is lowest (0.18) at +0.45 eV."]}, "run_times": {"this_property": ["Our DFT code, r²SCAN+rVV10 single point with density of states (12 atoms, 192 k-points, 900-point k-mesh for the density of states): 35 s on 16 vCPUs (AMD EPYC)."]}}